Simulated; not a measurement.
{"formula": "KYW2O8", "space_group": "C2/c", "property": "effective masses", "method": {"name": "r²SCAN without spin–orbit coupling or phonons, as the bare bands' conductivity masses, averaged over each edge's carriers at 300 K", "program": "The DFT code and BoltzTraP2 26.3.1"}, "notes": ["A carrier's mass is the harmonic mean over directions.", "The distance to the next band is the least at one k-point, among the states within 0.1 eV of the edge.", "Spin–orbit coupling on its heavy atoms can change the masses markedly.", "Coordinates of k are in the reciprocal axes of the conventional cell.", "The remaining notes are on the crystal's structure and ground state.", "In a wide-gap oxide of Ti, V, Nb, Ta, Mo or W, the gap in r²SCAN is typically 0 to 15% below the measured edge of absorption, by our tests."], "caution": "Some of these results are doubtful; see the notes after them.", "structure": {"cell": {"a": 10.662, "b": 10.365, "c": 7.551, "beta": 130.82}, "sites": [["K", "4e", 0, 0.2009, 0.25], ["Y", "4e", 0, 0.7722, 0.25], ["W", "8f", 0.1966, 0.5007, 0.736], ["O", "8f", 0.0236, 0.3919, 0.9707], ["O", "8f", 0.126, 0.0812, 0.6881], ["O", "8f", 0.1912, 0.4245, 0.4435], ["O", "8f", 0.2253, 0.1573, 0.126]], "relaxed_in": "r²SCAN", "starting_structure": "a calculated one from the Materials Project"}, "values": {"electron_mass_mₑ": 4.1, "electron_masses_by_direction_mₑ": {"at 4° from [10−1]": 2.4, "at 21° from [101]": 3.7, "along b": 21}, "electron_density_of_states_mass_mₑ": 6.4, "effective_density_of_conduction_states_at_300_K_per_cm3": 4.1e+20, "conduction_bottom_at": "near k = (0, 0.56, 0)", "distance_to_the_next_conduction_band_eV": 0.14, "hole_mass_mₑ": 5.5, "hole_masses_by_direction_mₑ": {"at 15° from c": 3.3, "at 15° from the normal to the bc plane": 4.8, "along b": 30}, "hole_density_of_states_mass_mₑ": 9.9, "effective_density_of_valence_states_at_300_K_per_cm3": 7.8e+20, "valence_top_at": "zone-boundary point k = (0, 1, 0)", "distance_to_the_next_valence_band_eV": 0.02}, "ground_state": {"method": "r²SCAN", "program": "dft", "energy_above_hull_meV_per_atom": 0, "magnetic_order": "none"}, "notes_on_the_results": {"notes": ["The remaining notes are on the crystal's structure and ground state.", "Learned potentials relaxed some other structures of this formula and put them higher, and DFT didn't calculate them, so one may still be lower."], "on_the_method": {"known_error": "We have no test on bands as narrow as its electrons' and holes', whose masses depend strongly on the functional, and whose real carriers often hop as small polarons."}}, "run_times": {"this_property": ["r²SCAN single point with band energies, 5 runs (24 atoms, 3×3×3 k-mesh): from 11 s (bands at 55 k-points) to 28 s (bands at 320 k-points) on 16 vCPUs (AMD EPYC), summing to 1.7 min.", "r²SCAN single point with band energies (24 atoms, 3×3×3 k-mesh, bands at 2 k-points): 14 s on 4 vCPUs (AMD EPYC).", "BoltzTraP2, band interpolation and Boltzmann transport (24 atoms, 12 bands, 535 irreducible k-points): 8 s on 4 vCPUs (Intel Xeon).", "Together these used 28 vCPU-minutes."]}}